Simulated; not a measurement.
{"formula": "CsPb2MnBr8", "space_group": "P-1", "property": "Bader charges", "method": {"name": "r²SCAN+U+rVV10 (U = 1.7 eV on Mn), with Bader's analysis of the density", "program": "our DFT code", "known_error": "In our tests on over 100 crystals, our DFT code's and VASP's mean charges of an element differed by 0.01 e in the median, and by about 0.3 e at most, in perchlorates, where our DFT code's match a calculation with all the electrons."}, "notes": ["A Bader charge is not an oxidation state: in a salt it's usually smaller, and in an alloy it also counts how the atoms share the space.", "Our own script averages the atoms' charges, and gives any maximum of the density on a bond between two like atoms of a non-metal or metalloid to those atoms.", "Electrons between the atoms, as in an electride, count as an atom's unless the density has a maximum there.", "The values leave out spin–orbit coupling.", "The remaining notes are on the crystal's structure and ground state.", "r²SCAN+U+rVV10 can choose the wrong magnetic order, or give one to a crystal that really has none."], "caution": "The crystal's structure or ground state is in some doubt; see the notes after the results.", "values": {"mean_charges_e": {"Cs": 0.86, "Pb": 1.21, "Mn": 1.4, "Br": -0.58}, "mean_basin_volumes_Å3": {"Cs": 38.5, "Pb": 25.1, "Mn": 10.8, "Br": 36.9}}, "structure": {"cell": {"a": 7.012, "b": 7.069, "c": 8.407, "alpha": 72.07, "beta": 87.49, "gamma": 87.43}, "sites": [["Cs", "1a", 0, 0, 0], ["Pb", "2i", 0.4566, 0.5151, 0.7378], ["Mn", "1g", 0, 0.5, 0.5], ["Br", "2i", 0.0238, 0.5497, 0.7938], ["Br", "2i", 0.2626, 0.2226, 0.578], ["Br", "2i", 0.2482, 0.766, 0.3874], ["Br", "2i", 0.4863, 0.2154, 0.0625]], "relaxed_in": "r²SCAN+U+rVV10 (U = 1.7 eV on Mn)", "starting_structure": "a calculated one from the Alexandria database"}, "ground_state": {"method": "r²SCAN+U+rVV10", "program": "our DFT code", "energy_above_hull_meV_per_atom": 46, "magnetic_order": "ferromagnetic", "kind_of_order_is_decided_in_this_method": false}, "notes_on_the_results": {"notes": ["The remaining notes are on the crystal's structure and ground state.", "The magnetic order is undecided, since the lowest states are too close to rank with confidence.", "The ground state's Fermi level lies about 0.4 eV below a gap of about 2.7 eV, with 1 hole between them for every 12 atoms.", "The crystal comes out as a metal with its U, which suits insulators: a U favours moments, and an order of charges or orbitals that would open a gap can be missed."]}, "run_times": {"this_property": ["Our DFT code, r²SCAN+U+rVV10 single point with Bader charges (12 atoms, 240 k-points, spin-polarised): 2.2 min on 16 vCPUs (Intel Xeon)."]}}